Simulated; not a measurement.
{"formula": "Nd2(C2O4)(HPO3)2·4H2O", "space_group": "P-1", "property": "band gap under pressure", "method": {"name": "r²SCAN, from cells of slightly less and more volume with the shape and atoms relaxed, at 0 K", "program": "our DFT code", "known_error": "In our tests of r²SCAN on nine mostly stiff crystals without moments, the gap's dE/d ln V was on average 1.0 eV from the measured one and its dE/dP 7 meV per GPa, though a soft crystal's error per GPa can be many times that; none of those tests used our PAW files with 4f in the core."}, "notes": ["With 4f held in the core, the band edges are those of the other electrons, and the real crystal may have a 4f level between them.", "The remaining notes are on the crystal's structure and ground state.", "Nd is calculated as trivalent, with its 4f electrons held in the core, so their moment and levels are left out. Its PAW file is pslibrary's, regenerated with an added f projector that was set by agreement with VASP.", "The gap in r²SCAN is usually too narrow, but the 4f levels that are left out, above all Pr's and Tb's, can really lie inside a wide gap, and make the real one narrower still."], "caution": "Some of these results are doubtful; see the notes after them.", "values": {"gap_slope_with_pressure_meV_per_GPa": 10.8, "gap_slope_with_log_volume_eV": -0.35, "least_direct_gap_slope_with_log_volume_eV": 0.26, "hydrostatic_bulk_modulus_GPa": 32.5}, "structure": {"cell": {"a": 6.652, "b": 7.042, "c": 7.626, "alpha": 110.03, "beta": 94.66, "gamma": 90.2}, "sites": [["Nd", "2i", 0.1308, 0.2245, 0.4358], ["H", "2i", 0.1745, 0.5182, 0.8327], ["H", "2i", 0.2862, 0.332, 0.8677], ["H", "2i", 0.386, 0.7137, 0.3024], ["H", "2i", 0.5565, 0.16, 0.9382], ["H", "2i", 0.5316, 0.7623, 0.87], ["C", "2i", 0.0676, 0.9115, 0.0011], ["P", "2i", 0.3282, 0.7476, 0.4824], ["O", "2i", 0.0606, 0.7609, 0.8528], ["O", "2i", 0.1743, 0.9316, 0.1495], ["O", "2i", 0.1811, 0.5742, 0.4705], ["O", "2i", 0.2016, 0.9389, 0.5384], ["O", "2i", 0.2054, 0.3759, 0.7755], ["O", "2i", 0.4384, 0.221, 0.9987], ["O", "2i", 0.4811, 0.2357, 0.3895]], "relaxed_in": "r²SCAN", "starting_structure": "a measured one from the Crystallography Open Database"}, "ground_state": {"method": "r²SCAN", "program": "our DFT code", "energy_above_hull_meV_per_atom": 114, "band_gap_eV": 4.28, "magnetic_order_without_4f_moments": "none"}, "notes_on_the_results": {"notes": ["With 2% less and more volume (steps of 0.02 in ln V), and the shape and atoms relaxed, the pressure changes by +0.67 and −0.63 GPa, which is a bulk modulus of 32.5 GPa. Each 1% of volume changes a by 0.19%, b by 0.19% and c by 0.78%, and the angles too.", "The r²SCAN gap changes by +5 meV when squeezed and by −9 meV when stretched, so dE/d ln V is −0.35 eV and dE/dP is 10.8 meV per GPa. The two sides differ, so that slope is rough.", "The least direct gap changes by −6 meV when squeezed and by +4 meV when stretched, so its dE/d ln V is 0.26 eV and its dE/dP is −7.9 meV per GPa.", "A slope of under 1 eV in the volume is within the method's error, so even its sign is unsure."]}, "run_times": {"this_property": ["Our DFT code, r²SCAN relaxation in a fixed cell, 9 runs (30 atoms, 120 k-points): from 16 s (1 step) to 58 s (8 steps) on 16 vCPUs (AMD EPYC), summing to 5.9 min.", "Our DFT code, r²SCAN single point with band energies, 3 runs (30 atoms, 36 k-points): from 12 s (bands at 76 k-points) to 13 s (bands at 78 k-points) on 16 vCPUs (AMD EPYC), summing to 37 s.", "Together these used 1.7 vCPU-hours."]}}